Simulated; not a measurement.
{"formula": "RbYIn2Cl6", "space_group": "R3", "property": "refractive index and optical absorption", "method": {"name": "r²SCAN+rVV10 by independent particles, moved to HSE06's gap, without excitons, local fields, phonons or spin–orbit coupling", "program": "dft", "known_error": "In our tests on 54 crystals with direct gaps over 1.2 eV, it missed the refractive index measured below the gap by 3% on average, while Abbe numbers were about a quarter too high, and absorption near the edge was often only half the measured."}, "notes": ["The onsets rest on HSE06's gap, which is too narrow in such halides, and leave out excitons, which lower a real edge and so take back part of that error. In our tests on five, that gap lay from 1.5 eV under the measured edge of absorption to 0.3 above it.", "Coordinates of k are in the reciprocal axes of the conventional cell.", "The remaining notes are on the crystal's structure and ground state.", "The gap of a halide in r²SCAN+rVV10 is typically 25 to 35% too narrow, by our tests."], "caution": "The crystal's structure or ground state is in some doubt; see the notes after the results.", "structure": {"cell": {"a": 7.978, "c": 17.155}, "sites": [["Rb", "3a", 0, 0, 0], ["Y", "3a", 0, 0, 0.475], ["In", "3a", 0, 0, 0.2441], ["In", "3a", 0, 0, 0.7573], ["Cl", "9b", 0.0243, 0.4171, 0.2176], ["Cl", "9b", 0.078, 0.662, 0.04]], "relaxed_in": "r²SCAN+rVV10", "starting_structure": "a calculated one from the Alexandria database"}, "values": {"refractive_index_at_long_wavelengths": 1.87, "electronic_permittivity": 3.5, "refractive_index_at_589_nm": 1.93, "refractive_index_at_589_nm_by_polarisation": {"across c": 1.94, "along c": 1.92}, "birefringence_at_long_wavelengths": 0.014, "birefringence_at_589_nm": 0.014, "abbe_number": 20, "onset_of_direct_absorption_at_1_per_μm_eV": 4.4, "onset_above_band_gap_eV": 0.18, "onset_of_direct_absorption_at_10_per_μm_eV": 4.63, "direct_absorption_at_589_nm_per_μm": 0, "efficiency_of_an_ideal_solar_cell_0.5_μm_thick_by_direct_absorption_percent": 0.0}, "ground_state": {"method": "r²SCAN+rVV10", "program": "dft", "energy_above_hull_meV_per_atom": 57, "magnetic_order": "none"}, "notes_on_the_results": {"notes": ["Every transition is moved up by 0.59 eV, which makes the least direct gap 4.36 eV, as in HSE06. The band gap in HSE06 is 4.22 eV, and without phonons nothing is absorbed between the two.", "The transition across r²SCAN+rVV10's least direct gap, at the zone-boundary point k = (0, 0, 1.5), is weak: its Kane energy 2|p|²/m is 0.05 eV, as a mean over polarisations (0.00 across c and 0.14 along c). The first transition at that point whose mean Kane energy is 1 eV or more lies 0.52 eV higher.", "Up to 11 eV, the mean ε₂, smoothed by 0.1 eV, has peaks of 4.7 at 5.0 eV, 4.6 at 7.0 eV, 2.9 at 9.0 eV and 3.2 at 9.8 eV.", "The remaining notes are on the crystal's structure and ground state.", "The crystal's relaxation moved far from the starting structure."]}, "run_times": {"this_property": ["HSE06 single point with band energies (10 atoms, 3×3×3 k-mesh, bands at 4 k-points): 17 s on 16 vCPUs (Intel Xeon).", "r²SCAN+rVV10 single point with independent-particle optics (10 atoms, 4×4×4 k-mesh, 105 bands, k·p interpolation between the k-points): 45 s on 4 vCPUs (Intel Xeon).", "r²SCAN+rVV10 single point with independent-particle optics (10 atoms, 4×4×4 k-mesh, 1 k-point for the optics, 32 empty bands): 34 s on 4 vCPUs (Intel Xeon).", "Together these used 9.8 vCPU-minutes."]}}